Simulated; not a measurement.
{"formula": "BaAu3Ga2", "space_group": "Cmcm", "property": "Mössbauer parameters", "of": {"nucleus": "197Au"}, "method": {"name": "r²SCAN", "program": "dft", "known_error": "Those of linear gold(I) were 11 to 38% too small, and those of square-planar gold(III) up to 1.9 mm/s off, most of all where the measured one is near zero."}, "notes": ["Spin–orbit coupling is left out, which can move the gradients at and beside Au. In our tests it moved some heavy elements' by next to nothing, and Bi's in Bi₂Se₃ by over half.", "Where the asymmetry is near 1, the signs and Vzz's axis say little.", "The line was fitted to shifts from −1.47 to +2.45 mm/s, so one outside that range may be further off."], "values": {"sites": {"Au1": {"isomer_shift_mm_per_s": null, "quadrupole_splitting_mm_per_s": -1.61, "Vzz_1e21_V_per_m2": -15.2, "asymmetry": 0.01, "Vzz_axis": "along a"}, "Au2": {"isomer_shift_mm_per_s": null, "quadrupole_splitting_mm_per_s": -3.06, "Vzz_1e21_V_per_m2": -25.6, "asymmetry": 0.89, "Vzz_axis": "at 34° to its shortest bond (to Ga)"}}}, "structure": {"cell": {"a": 10.988, "b": 8.527, "c": 5.643}, "sites": [["Ba", "4c", 0, 0.1757, 0.25], ["Au", "4c", 0, 0.5814, 0.25], ["Au", "8g", 0.1919, 0.7961, 0.25], ["Ga", "8e", 0.3041, 0, 0]], "relaxed_in": "r²SCAN", "starting_structure": "a calculated one from the Alexandria database"}, "ground_state": {"method": "r²SCAN", "program": "dft", "energy_above_hull_meV_per_atom": 0, "magnetic_order": "none"}, "notes_on_the_results": {"notes": ["The parameters are for atoms at rest. Velocities are for the γ ray of 77.3 keV. The splitting has the sign of eQVzz, for the ground level's tabulated quadrupole moment Q of +547 mb (Stone, IAEA, INDC(NDS)-0833, 2021). A site's number counts its element's sites in the structure's order.", "At Au1 the isomer shift comes out as +3.11 mm/s.", "At Au2 the isomer shift comes out as +3.88 mm/s.", "By Löwdin's projections in the DFT code, Au1's d orbitals hold 9.61 electrons, and dxy + dx²−y² − (dxz + dyz)/2 − dz² is +0.08, with z along the axis of Vzz; Au2's d orbitals hold 9.63 electrons, and dxy + dx²−y² − (dxz + dyz)/2 − dz² is +0.08, with z along the axis of Vzz. These counts move charge from anions to cations, so they compare only between sites with like neighbours, and to about 0.03 electron. A positive imbalance makes Vzz more positive, but uneven p orbitals, which aren't counted, often outweigh it.", "The isomer shift is against a source in Pt, from the density at the nucleus by a straight line that is fitted to the measured shifts of 12 sites. It misses those by nearly a fifth of their range, so the shift isn't given as a value."]}, "run_times": {"this_property": ["r²SCAN single point with electric field gradients (12 atoms, 720 k-points): 96 s on 4 vCPUs (Intel Xeon).", "r²SCAN single point with electric field gradients on a coarser k-mesh as a check (12 atoms, 360 k-points): 72 s on 4 vCPUs (Intel Xeon).", "r²SCAN single point (12 atoms, 360 k-points): 20 s on 16 vCPUs (AMD EPYC).", "Together these used 17 vCPU-minutes."]}}